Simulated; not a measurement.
{"formula": "Ti3Ni2Cu", "space_group": "Cmmm", "property": "relaxed structure and formation energy", "method": {"name": "r²SCAN", "program": "dft", "known_error": "On magnetic metals in our tests, it missed measured formation enthalpies by 0.08 eV per atom and volumes by 2% on average. Its competing phases and elements may have used any of our builds. Put on one zero, their energies agreed within 0.13 meV per atom in nine of ten, but about one magnetic run in fifty ended in another state."}, "notes": ["A learned potential took the relaxation's first steps, and DFT finished it. No distortion of lower symmetry was looked for, except any that an order of spins or orbitals brings, so the crystal may be unstable against one.", "The hull is built from a list of measured and predicted phases of these elements, in the same method. Most of those were relaxed by a learned potential and then loosely by DFT, which in a few left the potential's cell as it was.", "In our tests the cohesive energies of 22 transition metals missed by 0.4 eV per atom on average, and a compound carries its elements' errors in proportion.", "The states at the Fermi level are averaged over about 0.1 eV.", "A label such as Ti1 counts that element's sites, in the structure's order.", "The formation energy is relative to ω-Ti (lower in r²SCAN than its usual form), ferromagnetic fcc Ni and fcc Cu.", "Our list of phases has no other structure of this formula, so none was compared.", "r²SCAN can give a metal moments that are too large, or that the real one lacks, and can choose the wrong order."], "caution": "Some of these results are doubtful; see the notes after them.", "structure": {"cell": {"a": 4.226, "b": 12.886, "c": 3.025}, "sites": [["Ti", "2a", 0, 0, 0], ["Ti", "4i", 0, 0.3255, 0], ["Ni", "4j", 0, 0.1503, 0.5], ["Cu", "2c", 0.5, 0, 0.5]], "relaxed_in": "r²SCAN", "before_relaxation": {"source": "a calculated one from the Alexandria database", "space_group": "Cmmm", "cell": {"a": 4.269, "b": 12.861, "c": 3.042}, "sites": [["Ti", "2a", 0, 0, 0], ["Ti", "4i", 0, 0.3287, 0], ["Ni", "4j", 0, 0.1598, 0.5], ["Cu", "2c", 0.5, 0, 0.5]]}}, "values": {"formation_energy_eV_per_atom": -0.241, "energy_above_hull_meV_per_atom": 74, "cohesive_energy_eV_per_atom": 4.78, "band_gap_eV": 0.0, "states_at_fermi_level_per_eV_per_atom": 1.03, "unenhanced_sommerfeld_coefficient_mJ_per_K2_per_mol_of_atoms": 2.43, "density_g_per_cm3": 6.54, "volume_Å3_per_atom": 13.73, "magnetic_order": "antiferromagnetic", "kind_of_order_is_decided_in_this_method": false, "net_moment_μB_per_formula_unit": 0.0, "dimensions_of_bonding": 3, "is_polar": false, "nearest_neighbours_Å": {"Ti–Ni": 2.46, "Ti–Cu": 2.6}, "neighbours": {"Ti1": "4 Ni at 2.46 Å, 4 Cu at 2.60 Å and 6 Ti (2 at 3.03 and 4 at 3.09 Å)", "Ti2": "6 Ni (4 at 2.62 and 2 at 2.72 Å), 2 Cu at 2.71 Å and 6 Ti (2 at 2.87, 2 at 3.03 and 2 at 3.09 Å)", "Ni": "8 Ti (2 at 2.46, 4 at 2.62 and 2 at 2.72 Å) and 2 Cu at 2.87 Å", "Cu": "8 Ti (4 at 2.60 and 4 at 2.71 Å), 4 Ni at 2.87 Å and 2 Cu at 3.03 Å"}, "shortest_distances_of_other_pairs_Å": {"Ni–Ni": 3.03}, "lowest_mixture_of_other_formulas": [{"formula": "TiNi", "space_group": "Cmcm", "share_of_atoms": 0.667, "formation_energy_eV_per_atom": -0.4, "structure_is_from": "the Materials Project"}, {"formula": "TiCu", "space_group": "P4/nmm", "share_of_atoms": 0.333, "formation_energy_eV_per_atom": -0.143, "structure_is_from": "the Materials Project"}], "energy_above_that_mixture_meV_per_atom": 74}, "notes_on_the_results": {"notes": ["The magnetic order is undecided, since the lowest states are too close to rank with confidence."]}, "run_times": {"relaxation_and_ground_state": ["The learned potential PET-OMat, first guess at the structure, which DFT may not use (6 atoms): 9 s on 4 vCPUs (AMD EPYC).", "r²SCAN single point, 8 runs: from 8 s (6 atoms, 384 k-points, light settings) to 38 s (6 atoms, 1,080 k-points, spin-polarised) on 4 vCPUs, summing to 3.0 min.", "r²SCAN single point, 8 runs (spin-polarised): from 11 s (12 atoms, 192 k-points, light settings) to 26 s (12 atoms, 540 k-points) on 16 vCPUs (AMD EPYC), summing to 2.5 min.", "r²SCAN relaxation, 5 runs (spin-polarised): from 24 s (12 atoms, 216 k-points, 6 steps) to 97 s (12 atoms, 540 k-points, 6 steps) on 16 vCPUs, summing to 3.5 min.", "r²SCAN single point, 3 runs (spin-polarised, light settings): from 1.9 min (12 atoms, 192 k-points) to 5.0 min (6 atoms, 384 k-points) on 4 vCPUs (AMD EPYC), summing to 9.2 min.", "r²SCAN single point with band energies (12 atoms, 540 k-points, bands at 249 k-points, spin-polarised): 38 s on 16 vCPUs (AMD EPYC).", "Together these used 2.6 vCPU-hours."]}}